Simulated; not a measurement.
{"formula": "Na2VBr4", "space_group": "Cmmm", "property": "Bader charges", "method": {"name": "r²SCAN+U+rVV10 (U = 1 eV on V), with Bader's analysis of the density", "program": "our DFT code", "known_error": "In our tests on over 100 crystals, our DFT code's and VASP's mean charges of an element differed by 0.01 e in the median, and by about 0.3 e at most, in perchlorates, where our DFT code's match a calculation with all the electrons."}, "notes": ["Sites are numbered by element in the order of the structure's list, and are given only where an element's atoms differ by 0.05 e or more.", "A Bader charge is not an oxidation state: in a salt it's usually smaller, and in an alloy it also counts how the atoms share the space.", "Our own script averages the atoms' charges, and gives any maximum of the density on a bond between two like atoms of a non-metal or metalloid to those atoms.", "The remaining notes are on the crystal's structure and ground state.", "In our tests on five chlorides and bromides, the gap in r²SCAN with a U was up to 1.5 eV too narrow.", "r²SCAN+U+rVV10 can choose the wrong magnetic order, or give one to a crystal that really has none."], "caution": "The crystal's structure or ground state is in some doubt; see the notes after the results.", "structure": {"cell": {"a": 8.36, "b": 11.569, "c": 3.963}, "sites": [["Na", "4e", 0.25, 0.25, 0], ["V", "2c", 0.5, 0, 0.5], ["Br", "4g", 0.2819, 0, 0], ["Br", "4j", 0, 0.2688, 0.5]], "relaxed_in": "r²SCAN+U+rVV10 (U = 1 eV on V)", "starting_structure": "a calculated one, made by putting other elements into a structure from the Materials Project or the Crystallography Open Database and relaxing it with the learned potential PET-OMat"}, "values": {"mean_charges_e": {"Na": 0.87, "V": 1.35, "Br": -0.77}, "charges_of_unlike_sites_e": {"Br1": -0.74, "Br2": -0.8}, "mean_basin_volumes_Å3": {"Na": 9.2, "V": 12.7, "Br": 38.7}}, "ground_state": {"method": "r²SCAN+U+rVV10", "program": "our DFT code", "energy_above_hull_meV_per_atom": 18, "magnetic_order": "ferromagnetic", "kind_of_order_is_decided_in_this_method": false}, "notes_on_the_results": {"notes": ["The basins leave out 3% of the cell, where the density is under 0.001 electrons per bohr³.", "The remaining notes are on the crystal's structure and ground state.", "The magnetic order is undecided, since the lowest states are too close to rank with confidence.", "The gap depends on the order: in r²SCAN+U+rVV10 and on the same k-points, another state, with opposed spins and no net moment, has a gap that is 0.20 eV wider."]}, "run_times": {"this_property": ["Our DFT code, r²SCAN+U+rVV10 single point with Bader charges (7 atoms, 224 k-points, spin-polarised): 40 s on 4 vCPUs (Intel Xeon)."]}}